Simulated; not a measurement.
{"formula": "Ti3AlC2", "space_group": "P6_3/mmc", "property": "electron–phonon coupling and superconductivity", "method": {"name": "Harmonic phonons and their coupling to the electrons by linear response in r²SCAN, without spin–orbit coupling, and then the isotropic Eliashberg equations, with an assumed μ* of 0.13, the conventional value (arXiv:cond-mat/9604124), which we take at the phonons' root mean square energy", "program": "dft", "known_error": "In our tests on 39 superconductors it gave 0.3 to 5.5 times the measured transition temperature, and typically 1.3 times, on 20 its λ was typically 1.5 times the value inferred from experiment, and a few metals that hardly superconduct, or don't, got transitions of up to 12 K."}, "notes": ["The mesh of phonons stands for a supercell 12 Å wide. The electrons' smearing of 0.4 eV, with which the phonons were calculated, can hide a weak charge-density wave. For the sums over the Fermi surface, the phonons and their coupling were interpolated onto a much denser mesh.", "A transition temperature of zero means that none was found down to 0.1 K."], "caution": "Some of these results are doubtful; see the notes after them.", "structure": {"cell": {"a": 3.069, "c": 18.631}, "sites": [["Ti", "2a", 0, 0, 0], ["Ti", "4f", "1/3", "2/3", 0.1271], ["Al", "2b", 0, 0, 0.25], ["C", "4f", "1/3", "2/3", 0.5694]], "relaxed_in": "r²SCAN", "starting_structure": "a calculated one from the Materials Project"}, "values": {"electron_phonon_coupling_lambda": 0.19, "lambda_by_the_element_that_moves": {"Ti": 0.1, "Al": 0.05, "C": 0.04}, "three_lowest_branches_share_of_lambda_percent": 14, "most_strongly_coupled_share_of_the_zone_that_gives_half_of_lambda_percent": 40, "superconducting_temperature_K": 0.0, "superconducting_temperature_at_other_mu_star_K": {"0.10": 0, "0.16": 0}, "superconducting_temperature_anisotropic_K": 0.0, "sommerfeld_coefficient_with_phonon_enhancement_mJ_per_K2_per_mol_of_formula_units": 5.1, "states_of_both_spins_at_fermi_level_per_eV_per_atom": 0.3, "plasma_energy_eV": 3.3, "root_mean_square_fermi_speed_1e6_m_per_s": 0.42, "coupling_weighted_logarithmic_mean_phonon_energy_meV": 37, "coupling_weighted_root_mean_square_phonon_energy_meV": 46, "lambda_times_mean_square_phonon_energy_meV2": 410, "phonon_energy_below_which_half_of_lambda_lies_meV": 35, "highest_phonon_energy_meV": 88}, "measured": ["The measured resistivity is 35 μΩ cm, at room temperature, on a polycrystal of Ti₃Al₁.₁C₁.₈ (Tzenov and Barsoum, Journal of the American Ceramic Society, 2000).", "A measured resistivity includes scattering by defects, and in a magnet by spins.", "Measured: Sommerfeld coefficient 0.75 mJ/(K²·mol of atoms) (MAX phase, low-temperature heat capacity)."], "ground_state": {"method": "r²SCAN", "program": "dft", "energy_above_hull_meV_per_atom": 0, "magnetic_order": "none"}, "notes_on_the_results": {"notes": ["The density of states is averaged over much less than 0.1 eV, and a mean over that range differs from it.", "With an eighth of the points on the mesh for the Fermi surface, λ comes out 1% lower. The full mesh's density of states is within 3% of the converged one. The phonons' own mesh wasn't refined. At q = (0, 0, 0.5) and q = (0.5, 0, 0.5) in the reciprocal axes of the cell that is given, where a distortion would double the primitive cell, the phonons are merely interpolated, so an instability there could be missed."]}, "run_times": {"this_property": ["r²SCAN single point, 2 runs (12 atoms): 10 s (128 k-points) and 13 s (768 k-points) on 4 vCPUs (AMD EPYC).", "r²SCAN relaxation (12 atoms, 288 k-points, 2 steps): 6 s on 16 vCPUs (AMD EPYC).", "r²SCAN DFPT electron–phonon coupling with its ground state, Boltzmann resistivity and Eliashberg equations (12 atoms, 432 k-points, 16-point q-mesh, 8,192-point fine k- and q-mesh): 1.8 h on 60 vCPUs (Intel Xeon).", "Together these used 109 vCPU-hours."]}}